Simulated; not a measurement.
{"formula": "ZrTa(PO4)3", "space_group": "R3c", "property": "spin–orbit splittings at the band edges", "method": {"name": "r²SCAN with spin–orbit coupling", "program": "dft", "known_error": "In our tests on 11 semiconductors with no atom heavier than tellurium, r²SCAN's split-off energies were typically 5% under the measured ones (in Carrier and Wei, arXiv:cond-mat/0403409), while its gaps are usually too narrow, and its spin splittings have had only one test against measurement (Sakano et al., arXiv:1205.3005)."}, "notes": ["The bands, and so the gap, were made self-consistent with spin–orbit coupling, with no atom moved.", "The remaining notes are on the crystal's structure and ground state.", "In a wide-gap oxide of Ti, V, Nb, Ta, Mo or W, the gap in r²SCAN is typically 0 to 15% below the measured edge of absorption, by our tests.", "With spin–orbit coupling a gap in r²SCAN is usually too narrow, so it needn't be nearer the real one than the gap without."], "structure": {"cell": {"a": 8.803, "c": 22.515}, "sites": [["Zr", "6a", 0, 0, -0.0003], ["Ta", "6a", 0, 0, 0.2171], ["P", "18b", 0.0585, 0.3797, 0.2767], ["O", "18b", 0.0198, 0.1953, 0.5556], ["O", "18b", 0.047, 0.1998, 0.2671], ["O", "18b", 0.1411, 0.458, 0.6201], ["O", "18b", 0.1759, 0.466, 0.3317]], "relaxed_in": "r²SCAN", "starting_structure": "a guess, made by putting other elements into another crystal's structure, and relaxing or resizing it with learned potentials"}, "values": {"r²SCAN_gap_without_the_coupling_eV": 4.35, "r²SCAN_gap_with_the_coupling_eV": 4.25, "valence_top_at": "Γ", "conduction_bottom_at": "Γ", "valence_spin_splitting_meV": 0, "valence_spin_splitting_coefficient_α_eV_Å": "under 0.05", "conduction_spin_splitting_meV": 0, "conduction_spin_splitting_coefficient_α_eV_Å": "under 0.05"}, "ground_state": {"method": "r²SCAN", "program": "dft", "energy_above_hull_meV_per_atom": 0, "magnetic_order": "none"}, "notes_on_the_results": {"notes": ["Without the coupling, neither edge is a threefold level that lies clear of the other bands, so no split-off energy is given.", "Spins at the valence edge: the band's two branches lie within 1 meV of each other. Near Γ they have no splitting that is linear in k, or one with a coefficient under 0.05 eV Å.", "Spins at the conduction edge: the band's two branches lie within 1 meV of each other. Near Γ they have no splitting that is linear in k, or one with a coefficient under 0.05 eV Å. The fit gives about 0.013, which is too small to be resolved here."]}, "run_times": {"this_property": ["r²SCAN+SOC single point with band energies (34 atoms, 25 k-points, with a search for the band edges over many further k-points): 81 s on 16 vCPUs (AMD EPYC)."]}}